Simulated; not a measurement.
{"formula": "BaAu2SnS4", "space_group": "I222", "property": "spin–orbit splittings at the band edges", "method": {"name": "r²SCAN with spin–orbit coupling", "program": "dft", "known_error": "In our tests on 11 semiconductors with no atom heavier than tellurium, r²SCAN's split-off energies were typically 5% under the measured ones (in Carrier and Wei, arXiv:cond-mat/0403409), while its gaps are usually too narrow, and its spin splittings have had only one test against measurement (Sakano et al., arXiv:1205.3005)."}, "notes": ["The bands, and so the gap, were made self-consistent with spin–orbit coupling, with no atom moved.", "Coordinates of k are in the reciprocal axes of the conventional cell."], "caution": "The crystal's structure or ground state is in some doubt; see the notes after the results.", "values": {"r²SCAN_gap_without_the_coupling_eV": 1.04, "r²SCAN_gap_with_the_coupling_eV": 0.99, "valence_top_at": "near k = (0.06, 0, 1)", "conduction_bottom_at": "near k = (0.01, 0, 0)", "valence_spin_splitting_meV": 23, "valence_spin_splitting_coefficient_α_eV_Å": 0.3, "conduction_spin_splitting_meV": 7, "conduction_spin_splitting_coefficient_α_eV_Å": 0.26}, "structure": {"cell": {"a": 6.533, "b": 7.811, "c": 8.136}, "sites": [["Ba", "2a", 0, 0, 0], ["Au", "4j", 0, 0.5, 0.1806], ["Sn", "2c", 0, 0, 0.5], ["S", "8k", 0.2125, 0.1758, 0.323]], "relaxed_in": "r²SCAN+rVV10", "starting_structure": "a calculated one, made by putting other elements into a structure from the Materials Project or the Crystallography Open Database and relaxing it with the learned potential PET-OMat"}, "ground_state": {"method": "r²SCAN+rVV10", "program": "dft", "energy_above_hull_meV_per_atom": 24, "magnetic_order": "none"}, "notes_on_the_results": {"notes": ["Without the coupling, neither edge is a threefold level that lies clear of the other bands, so no split-off energy is given.", "Spins at the valence edge: the band's two branches lie 23 meV apart. The edge lies 0.053 Å⁻¹ from the zone-boundary point k = (0, 0, 1), where time reversal makes them meet, and 5.8 meV higher than the band there. Near that point they part by 2αk, with a linear coefficient α of 0.30 eV Å along [0 1 0], 0.21 along [1 0 0], and 0.16 at right angles to both. The edge's offset is partly in a direction with less splitting, and parts the levels only as 0.039 Å⁻¹ would at the largest α. The spins point towards the point or away from it, in a radial pattern, one way where k lies along [0 1 0] and the other way where it lies across that. Their component along any one axis makes up at most 55% of their squared length, with each direction of k weighted by its splitting squared. Rashba's pattern makes up 0% of the spins' squared length, with the same weights.", "Spins at the conduction edge: the band's two branches lie 7.2 meV apart. The edge lies 0.014 Å⁻¹ from Γ, where time reversal makes them meet, and 1.2 meV lower than the band there. Near Γ they part by 2αk, with a linear coefficient α of 0.26 eV Å along [1 0 0] and 0.11 across it. The spins point towards the point or away from it, in a radial pattern, one way where k lies along [1 0 0] and the other way where it lies across that. Their component along any one axis makes up at most 76% of their squared length, with each direction of k weighted by its splitting squared. Rashba's pattern makes up 0% of the spins' squared length, with the same weights.", "The remaining notes are on the crystal's structure and ground state.", "The crystal lies 24 meV per atom above another structure of this formula, one from OQMD in space group C222_1.", "At its size, the gap in r²SCAN+rVV10 is typically 20 to 40% too narrow, by our tests, and can be under half the real one."]}, "run_times": {"this_property": ["r²SCAN single point, 2 runs (8 atoms): 8 s (45 k-points) and 14 s (192 k-points) on 4 vCPUs (AMD EPYC).", "r²SCAN single point with band energies, 2 runs (8 atoms, 45 k-points): 10 s (bands at 8 k-points) and 16 s (bands at 51 k-points) on 4 vCPUs (AMD EPYC).", "r²SCAN+SOC single point with band energies (8 atoms, 45 k-points, with a search for the band edges over many further k-points): 27 s on 16 vCPUs (AMD EPYC).", "Together these used 10 vCPU-minutes."]}}